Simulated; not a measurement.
{"material": "amorphous Ti₀.₇Al₀.₃O₁.₈₅ on GaN", "family": "amorphous insulators on GaN and silicon carbide", "design": {"channel": "GaN", "host": "Ti", "guest": "Al", "share": 0.3, "nitrogen": 0}, "what": "one periodic stack of amorphous Ti₀.₇Al₀.₃O₁.₈₅ and GaN(0001), with two interfaces", "formula": "Al12Ga120Ti28H18N120O83", "method": "Quenched from the melt with the learned potential PET-MAD, and partly relaxed in r²SCAN with the channel's inner planes held. The barriers use this stack's line-up, HSE06 edges for the channel, and dielectric-dependent PBE0 edges for the vibrating glass. The channel is two mirrored halves, whose backs are capped with hydrogen and face each other across a gap.", "check_against_measurements": {"summary": "Barriers for holes were compared with 18 photoemission values from three groups, mostly of simple oxides on GaN. A change of insulator within one group's values was 0.63 eV off, against 1.03 eV for predicting no change, but among the metal oxides alone it was hardly better than predicting no change. Barriers for electrons failed the same check (1.6 eV off, no better than no change), and oxynitrides, the interface's own dipole and the other properties are unchecked.", "properties": {"barrier for holes": {"bar": "missed, with an error in a change of 0.63 eV, where 0.5 was allowed and predicting no change gives 1.03", "least_change_taken_as_resolved": "0.65 eV"}}, "failed": {"barrier for electrons": "an error in a change of 1.63 eV, against a bar of 0.50 and 1.60 for predicting no change"}}, "known_limit": "Against 12 measured cases on GaN and SiC, ten of this method's conduction edges were within about 0.8 eV, as often high as low. MgO's was about 3 eV too low, and that of an oxide of Al and Ti 1.5 eV too high. So a change in the barrier for electrons between insulators was no better than predicting none.", "caveats": ["By our own rule, a cell is partly crystallised if its cations' strongest Bragg peak is over half a perfect crystal's. Glassy ones have 0.15 to 0.4 of it, and some lie between.", "The hybrid's gaps of these glasses can miss those of real films by about 2 eV either way. Silica's is 9.9 eV against a measured 8.9 (Afanas'ev and Stesmans, 2000), and MgO's barriers on GaN are 2.3 eV for holes and 0.1 for electrons, against a measured 1.2 and 2.8 (Supardan and colleagues, 2019)."], "why_null": "On GaN, this method put the conduction edge about 3 eV too low for MgO, and 1.5 eV too high for an oxide of Al and Ti, so it gives no barrier for electrons for insulators like those.", "against_photoemission": "This very pair wasn't compared. In the check's TiO₂ on GaN, the insulator's conduction edge over the channel's valence edge is 0.53 eV above one group's measured value, and the barrier for holes is 0.34 eV above one group's measured value. This design may miss by another amount.", "quench_ps": 13.8, "partly_crystallised": false, "strongest_bragg_peak_of_the_cations": 0.376, "barriers_ev": {"electrons": null, "holes": 1.146}, "r2scan_gap_at_one_k_point_ev": 2.392, "largest_force_left_ev_angstrom": 0.062, "structure_from_learned_potential": {"lattice_angstrom": [[9.567, 5.524, 0.0], [-9.567, 5.524, 0.0], [0.0, 0.0, 45.647]], "sites_fractional": [["Ga", 0.0009, 0.4979, 0.6152], ["Ga", 0.1685, 0.8319, 0.6139], ["Ga", 0.9959, 0.0013, 0.6146], ["Ga", 0.1623, 0.3304, 0.613], ["Ga", 0.3305, 0.6608, 0.6139], ["Ga", 0.3272, 0.1598, 0.6134], ["Ga", 0.4938, 0.4916, 0.6147], ["Ga", 0.6657, 0.8341, 0.6151], ["Ga", 0.4984, 0.9969, 0.6125], ["Ga", 0.6604, 0.3293, 0.6155], ["Ga", 0.8358, 0.6696, 0.6193], ["Ga", 0.831, 0.1653, 0.6128], ["N", 0.1653, 0.6632, 0.5999], ["N", 0.3322, 0.9964, 0.5994], ["N", 0.1631, 0.1649, 0.5997], ["N", 0.3316, 0.4966, 0.5997], ["N", 0.497, 0.8273, 0.6006], ["N", 0.4958, 0.3284, 0.6001], ["N", 0.6653, 0.6629, 0.6034], ["N", 0.8306, 0.9988, 0.5995], ["N", 0.6657, 0.1672, 0.5997], ["N", 0.8315, 0.5001, 0.6035], ["N", 0.9997, 0.8335, 0.602], ["N", 0.9967, 0.3322, 0.5995], ["Ga", 0.1666, 0.666, 0.5576], ["Ga", 0.3331, 0.9995, 0.5572], ["Ga", 0.1661, 0.1664, 0.5575], ["Ga", 0.3334, 0.4996, 0.5574], ["Ga", 0.4998, 0.8321, 0.5578], ["Ga", 0.4996, 0.3327, 0.5577], ["Ga", 0.6671, 0.6661, 0.5591], ["Ga", 0.8333, 1.0, 0.5574], ["Ga", 0.6669, 0.1674, 0.5575], ["Ga", 0.8332, 0.5004, 0.5592], ["Ga", 0.9995, 0.8331, 0.5586], ["Ga", 0.9997, 0.3336, 0.5573], ["N", 0.0, 0.5, 0.5438], ["N", 0.1667, 0.8333, 0.5438], ["N", 0.0, 0.0, 0.5438], ["N", 0.1667, 0.3333, 0.5438], ["N", 0.3333, 0.6667, 0.5438], ["N", 0.3333, 0.1667, 0.5438], ["N", 0.5, 0.5, 0.5438], ["N", 0.6667, 0.8333, 0.5438], ["N", 0.5, 0.0, 0.5438], ["N", 0.6667, 0.3333, 0.5438], ["N", 0.8333, 0.6667, 0.5438], ["N", 0.8333, 0.1667, 0.5438], ["Ga", 0.0, 0.5, 0.5009], ["Ga", 0.1667, 0.8333, 0.5009], ["Ga", 0.0, 0.0, 0.5009], ["Ga", 0.1667, 0.3333, 0.5009], ["Ga", 0.3333, 0.6667, 0.5009], ["Ga", 0.3333, 0.1667, 0.5009], ["Ga", 0.5, 0.5, 0.5009], ["Ga", 0.6667, 0.8333, 0.5009], ["Ga", 0.5, 0.0, 0.5009], ["Ga", 0.6667, 0.3333, 0.5009], ["Ga", 0.8333, 0.6667, 0.5009], ["Ga", 0.8333, 0.1667, 0.5009], ["N", 0.1667, 0.6667, 0.4869], ["N", 0.3333, 1.0, 0.4869], ["N", 0.1667, 0.1667, 0.4869], ["N", 0.3333, 0.5, 0.4869], ["N", 0.5, 0.8333, 0.4869], ["N", 0.5, 0.3333, 0.4869], ["N", 0.6667, 0.6667, 0.4869], ["N", 0.8333, 1.0, 0.4869], ["N", 0.6667, 0.1667, 0.4869], ["N", 0.8333, 0.5, 0.4869], ["N", 0.0, 0.8333, 0.4869], ["N", 1.0, 0.3333, 0.4869], ["Ga", 0.1667, 0.6667, 0.444], ["Ga", 0.3333, 1.0, 0.444], ["Ga", 0.1667, 0.1667, 0.444], ["Ga", 0.3333, 0.5, 0.444], ["Ga", 0.5, 0.8333, 0.444], ["Ga", 0.5, 0.3333, 0.444], ["Ga", 0.6667, 0.6667, 0.444], ["Ga", 0.8333, 1.0, 0.444], ["Ga", 0.6667, 0.1667, 0.444], ["Ga", 0.8333, 0.5, 0.444], ["Ga", 0.0, 0.8333, 0.444], ["Ga", 1.0, 0.3333, 0.444], ["N", 0.0, 0.5, 0.43], ["N", 0.1667, 0.8333, 0.43], ["N", 0.0, 0.0, 0.43], ["N", 0.1667, 0.3333, 0.43], ["N", 0.3333, 0.6667, 0.43], ["N", 0.3333, 0.1667, 0.43], ["N", 0.5, 0.5, 0.43], ["N", 0.6667, 0.8333, 0.43], ["N", 0.5, 0.0, 0.43], ["N", 0.6667, 0.3333, 0.43], ["N", 0.8333, 0.6667, 0.43], ["N", 0.8333, 0.1667, 0.43], ["Ga", 0.0, 0.5, 0.3871], ["Ga", 0.1667, 0.8333, 0.3871], ["Ga", 0.0, 0.0, 0.3871], ["Ga", 0.1667, 0.3333, 0.3871], ["Ga", 0.3333, 0.6667, 0.3871], ["Ga", 0.3333, 0.1667, 0.3871], ["Ga", 0.5, 0.5, 0.3871], ["Ga", 0.6667, 0.8333, 0.3871], ["Ga", 0.5, 0.0, 0.3871], ["Ga", 0.6667, 0.3333, 0.3871], ["Ga", 0.8333, 0.6667, 0.3871], ["Ga", 0.8333, 0.1667, 0.3871], ["N", 0.1667, 0.6667, 0.3731], ["N", 0.3333, 1.0, 0.3731], ["N", 0.1667, 0.1667, 0.3731], ["N", 0.3333, 0.5, 0.3731], ["N", 0.5, 0.8333, 0.3731], ["N", 0.5, 0.3333, 0.3731], ["N", 0.6667, 0.6667, 0.3731], ["N", 0.8333, 1.0, 0.3731], ["N", 0.6667, 0.1667, 0.3731], ["N", 0.8333, 0.5, 0.3731], ["N", 0.0, 0.8333, 0.3731], ["N", 1.0, 0.3333, 0.3731], ["H", 0.3333, 1.0, 0.3507], ["H", 0.1667, 0.1667, 0.3507], ["H", 0.3333, 0.5, 0.3507], ["H", 0.5, 0.8333, 0.3507], ["H", 0.6667, 0.6667, 0.3507], ["H", 0.6667, 0.1667, 0.3507], ["H", 0.8333, 0.5, 0.3507], ["H", 0.0, 0.8333, 0.3507], ["H", 1.0, 0.3333, 0.3507], ["Ga", 0.0035, 0.5019, 0.0022], ["Ga", 0.1697, 0.8383, 0.0005], ["Ga", 0.9967, 0.9991, 0.0004], ["Ga", 0.1692, 0.3378, 0.9996], ["Ga", 0.3362, 0.667, 0.0016], ["Ga", 0.336, 0.1697, 0.0011], ["Ga", 0.5016, 0.5008, 0.0007], ["Ga", 0.6671, 0.8358, 0.9993], ["Ga", 0.4998, 0.9987, 0.9998], ["Ga", 0.6722, 0.3399, 0.9983], ["Ga", 0.839, 0.6691, 0.0007], ["Ga", 0.839, 0.1705, 0.9971], ["N", 0.1704, 0.6714, 0.0139], ["N", 0.3364, 0.0031, 0.0143], ["N", 0.1652, 0.1676, 0.013], ["N", 0.3346, 0.5002, 0.0153], ["N", 0.5023, 0.8341, 0.0149], ["N", 0.5053, 0.3358, 0.014], ["N", 0.6707, 0.6702, 0.013], ["N", 0.8324, 0.0029, 0.0137], ["N", 0.6696, 0.1692, 0.0112], ["N", 0.8361, 0.5021, 0.0151], ["N", 0.0029, 0.8371, 0.015], ["N", 0.0009, 0.333, 0.0143], ["Ga", 0.1674, 0.6676, 0.057], ["Ga", 0.334, 0.0003, 0.0569], ["Ga", 0.1662, 0.1669, 0.0564], ["Ga", 0.3332, 0.4997, 0.0573], ["Ga", 0.5008, 0.8336, 0.0571], ["Ga", 0.5015, 0.3339, 0.0567], ["Ga", 0.6674, 0.6676, 0.0564], ["Ga", 0.833, 0.0007, 0.0564], ["Ga", 0.6677, 0.1674, 0.0555], ["Ga", 0.8332, 0.5, 0.0572], ["Ga", 0.0004, 0.8339, 0.0572], ["Ga", 0.9998, 0.3323, 0.0568], ["N", 0.0, 0.5, 0.0709], ["N", 0.1667, 0.8333, 0.0709], ["N", 0.0, 0.0, 0.0709], ["N", 0.1667, 0.3333, 0.0709], ["N", 0.3333, 0.6667, 0.0709], ["N", 0.3333, 0.1667, 0.0709], ["N", 0.5, 0.5, 0.0709], ["N", 0.6667, 0.8333, 0.0709], ["N", 0.5, 0.0, 0.0709], ["N", 0.6667, 0.3333, 0.0709], ["N", 0.8333, 0.6667, 0.0709], ["N", 0.8333, 0.1667, 0.0709], ["Ga", 0.0, 0.5, 0.1138], ["Ga", 0.1667, 0.8333, 0.1138], ["Ga", 0.0, 0.0, 0.1138], ["Ga", 0.1667, 0.3333, 0.1138], ["Ga", 0.3333, 0.6667, 0.1138], ["Ga", 0.3333, 0.1667, 0.1138], ["Ga", 0.5, 0.5, 0.1138], ["Ga", 0.6667, 0.8333, 0.1138], ["Ga", 0.5, 0.0, 0.1138], ["Ga", 0.6667, 0.3333, 0.1138], ["Ga", 0.8333, 0.6667, 0.1138], ["Ga", 0.8333, 0.1667, 0.1138], ["N", 0.1667, 0.6667, 0.1278], ["N", 0.3333, 1.0, 0.1278], ["N", 0.1667, 0.1667, 0.1278], ["N", 0.3333, 0.5, 0.1278], ["N", 0.5, 0.8333, 0.1278], ["N", 0.5, 0.3333, 0.1278], ["N", 0.6667, 0.6667, 0.1278], ["N", 0.8333, 1.0, 0.1278], ["N", 0.6667, 0.1667, 0.1278], ["N", 0.8333, 0.5, 0.1278], ["N", 0.0, 0.8333, 0.1278], ["N", 1.0, 0.3333, 0.1278], ["Ga", 0.1667, 0.6667, 0.1707], ["Ga", 0.3333, 1.0, 0.1707], ["Ga", 0.1667, 0.1667, 0.1707], ["Ga", 0.3333, 0.5, 0.1707], ["Ga", 0.5, 0.8333, 0.1707], ["Ga", 0.5, 0.3333, 0.1707], ["Ga", 0.6667, 0.6667, 0.1707], ["Ga", 0.8333, 1.0, 0.1707], ["Ga", 0.6667, 0.1667, 0.1707], ["Ga", 0.8333, 0.5, 0.1707], ["Ga", 0.0, 0.8333, 0.1707], ["Ga", 1.0, 0.3333, 0.1707], ["N", 0.0, 0.5, 0.1847], ["N", 0.1667, 0.8333, 0.1847], ["N", 0.0, 0.0, 0.1847], ["N", 0.1667, 0.3333, 0.1847], ["N", 0.3333, 0.6667, 0.1847], ["N", 0.3333, 0.1667, 0.1847], ["N", 0.5, 0.5, 0.1847], ["N", 0.6667, 0.8333, 0.1847], ["N", 0.5, 0.0, 0.1847], ["N", 0.6667, 0.3333, 0.1847], ["N", 0.8333, 0.6667, 0.1847], ["N", 0.8333, 0.1667, 0.1847], ["Ga", 0.0, 0.5, 0.2276], ["Ga", 0.1667, 0.8333, 0.2276], ["Ga", 0.0, 0.0, 0.2276], ["Ga", 0.1667, 0.3333, 0.2276], ["Ga", 0.3333, 0.6667, 0.2276], ["Ga", 0.3333, 0.1667, 0.2276], ["Ga", 0.5, 0.5, 0.2276], ["Ga", 0.6667, 0.8333, 0.2276], ["Ga", 0.5, 0.0, 0.2276], ["Ga", 0.6667, 0.3333, 0.2276], ["Ga", 0.8333, 0.6667, 0.2276], ["Ga", 0.8333, 0.1667, 0.2276], ["N", 0.1667, 0.6667, 0.2416], ["N", 0.3333, 1.0, 0.2416], ["N", 0.1667, 0.1667, 0.2416], ["N", 0.3333, 0.5, 0.2416], ["N", 0.5, 0.8333, 0.2416], ["N", 0.5, 0.3333, 0.2416], ["N", 0.6667, 0.6667, 0.2416], ["N", 0.8333, 1.0, 0.2416], ["N", 0.6667, 0.1667, 0.2416], ["N", 0.8333, 0.5, 0.2416], ["N", 0.0, 0.8333, 0.2416], ["N", 1.0, 0.3333, 0.2416], ["H", 0.3333, 1.0, 0.264], ["H", 0.1667, 0.1667, 0.264], ["H", 0.3333, 0.5, 0.264], ["H", 0.5, 0.8333, 0.264], ["H", 0.6667, 0.6667, 0.264], ["H", 0.6667, 0.1667, 0.264], ["H", 0.8333, 0.5, 0.264], ["H", 0.0, 0.8333, 0.264], ["H", 1.0, 0.3333, 0.264], ["Ti", 0.1734, 0.6712, 0.6749], ["O", 0.8248, 0.9129, 0.769], ["O", 0.342, 0.1855, 0.9615], ["O", 0.9674, 0.0417, 0.8159], ["Ti", 0.3205, 0.4789, 0.6745], ["O", 0.931, 0.6457, 0.8512], ["O", 0.5601, 0.0963, 0.8593], ["O", 0.1767, 0.3748, 0.9596], ["O", 0.158, 0.8601, 0.9603], ["O", 0.7141, 0.3839, 0.9586], ["O", 0.4424, 0.1188, 0.9108], ["Al", 0.1477, 0.0712, 0.6754], ["O", 0.8455, 0.2492, 0.8096], ["O", 0.4799, 0.4989, 0.9613], ["Ti", 0.8156, 0.8462, 0.8085], ["O", 0.6786, 0.6009, 0.8837], ["Al", 0.641, 0.3314, 0.7741], ["O", 0.8294, 0.8789, 0.7069], ["Ti", 0.3357, 0.6689, 0.8805], ["O", 0.3387, 0.5008, 0.8646], ["O", 0.1909, 0.8085, 0.6533], ["O", 0.9847, 0.1706, 0.7], ["O", 0.5148, 0.3934, 0.7095], ["Al", 0.4195, 0.2248, 0.8272], ["O", 0.8883, 0.2522, 0.7543], ["Al", 0.002, 0.5109, 0.8508], ["O", 0.2959, 0.1244, 0.6525], ["O", 0.2787, 0.2036, 0.8042], ["O", 0.1161, 0.1871, 0.8595], ["O", 0.8811, 0.6745, 0.9613], ["Ti", 0.9067, 0.4927, 0.7263], ["O", 0.3955, 0.6766, 0.7625], ["Al", 0.8223, 0.9975, 0.9413], ["O", 0.2932, 0.3794, 0.75], ["Ti", 0.8676, 0.508, 0.9404], ["Ti", 0.9869, 0.318, 0.6776], ["O", 0.1788, 0.637, 0.8636], ["O", 0.0262, 0.6463, 0.7014], ["O", 0.0937, 0.3197, 0.7956], ["Ti", 0.9803, 0.3952, 0.7812], ["O", 0.7019, 0.8765, 0.6541], ["O", 0.0629, 0.8643, 0.8117], ["O", 0.631, 0.7861, 0.8052], ["Ti", 0.486, 0.8262, 0.9391], ["O", 0.0743, 0.9273, 0.7002], ["O", 0.3183, 0.6286, 0.6552], ["Ti", 0.8659, 0.7295, 0.8755], ["O", 0.7761, 0.825, 0.8511], ["O", 0.9117, 0.4106, 0.9131], ["O", 0.8379, 0.1826, 0.654], ["Ti", 0.4517, 0.2748, 0.6813], ["O", 0.794, 0.0887, 0.8524], ["Al", 0.1626, 0.3573, 0.8782], ["O", 0.0385, 0.2261, 0.9069], ["O", 0.5126, 0.8182, 0.8639], ["Ti", 0.3249, 0.1754, 0.924], ["O", 0.0235, 0.9253, 0.8679], ["Ti", 0.4877, 0.0026, 0.8926], ["Ti", 0.8199, 0.9972, 0.6794], ["Al", 0.9643, 0.6807, 0.8126], ["O", 0.1562, 0.4224, 0.7044], ["O", 0.6275, 0.6659, 0.7464], ["O", 0.6992, 0.0569, 0.7014], ["O", 0.8754, 0.1688, 0.9563], ["Ti", 0.0192, 0.8502, 0.9406], ["O", 0.0435, 0.3688, 0.8532], ["Ti", 0.5866, 0.7879, 0.7671], ["O", 0.0325, 0.5001, 0.6556], ["O", 0.936, 0.7768, 0.7462], ["O", 0.0959, 0.1304, 0.7501], ["O", 0.8647, 0.6992, 0.6596], ["Ti", 0.1322, 0.0203, 0.8346], ["O", 0.8598, 0.3508, 0.7009], ["Ti", 0.0245, 0.3541, 0.9319], ["O", 0.5831, 0.2563, 0.81], ["Ti", 0.2717, 0.589, 0.7333], ["O", 0.3596, 0.8206, 0.9074], ["O", 0.6309, 0.9811, 0.9094], ["O", 0.4436, 0.4418, 0.6542], ["O", 0.2532, 0.2327, 0.6952], ["O", 0.6654, 0.8642, 0.9584], ["Al", 0.0292, 0.0658, 0.8911], ["O", 0.1486, 0.3404, 0.6532], ["Al", 0.4829, 0.4838, 0.7379], ["O", 0.1388, 0.0383, 0.9171], ["O", 0.8126, 0.3798, 0.8557], ["Al", 0.7566, 0.6145, 0.7578], ["O", 0.8486, 0.9534, 0.9044], ["O", 0.2837, 0.7175, 0.7087], ["O", 0.4733, 0.9514, 0.9608], ["Ti", 0.9502, 0.9417, 0.7401], ["O", 0.3689, 0.3569, 0.9098], ["Ti", 0.618, 0.1396, 0.6757], ["O", 0.6173, 0.297, 0.6552], ["O", 0.4818, 0.1383, 0.6967], ["Al", 0.1529, 0.2637, 0.7212], ["Ti", 0.9701, 0.2021, 0.8298], ["O", 0.0815, 0.5216, 0.75], ["O", 0.6156, 0.9599, 0.7589], ["Ti", 0.7131, 0.1236, 0.7408], ["Ti", 0.3543, 0.5077, 0.9389], ["O", 0.305, 0.0674, 0.8455], ["O", 0.7904, 0.5668, 0.7199], ["O", 0.5838, 0.447, 0.7655], ["O", 0.4817, 0.3617, 0.8529], ["O", 0.3597, 0.6658, 0.9612], ["Ti", 0.922, 0.7416, 0.6966], ["O", 0.1929, 0.4824, 0.9091], ["O", 0.9475, 0.7149, 0.9101], ["O", 0.4637, 0.6509, 0.9124], ["O", 0.0006, 0.4902, 0.9619], ["O", 0.9928, 0.0273, 0.6546], ["Ti", 0.7084, 0.2264, 0.8378], ["Ti", 0.7009, 0.921, 0.8721], ["O", 0.4097, 0.559, 0.7096], ["O", 0.9472, 0.956, 0.9602], ["O", 0.0097, 0.5459, 0.8105], ["O", 0.8261, 0.4569, 0.7666], ["Ti", 0.4883, 0.4794, 0.8789], ["Al", 0.1983, 0.2552, 0.7788], ["O", 0.6148, 0.2031, 0.749], ["O", 0.8123, 0.6753, 0.7965], ["O", 0.5234, 0.0019, 0.6517]]}, "structure_after_r2scan": {"lattice_angstrom": [[9.567, 5.524, 0.0], [-9.567, 5.524, 0.0], [0.0, 0.0, 45.647]], "sites_fractional": [["Ga", 0.0013, 0.4982, 0.6152], ["Ga", 0.1686, 0.8318, 0.614], ["Ga", 0.9964, 0.001, 0.6147], ["Ga", 0.1631, 0.3307, 0.6131], ["Ga", 0.3317, 0.6617, 0.6139], ["Ga", 0.3269, 0.1592, 0.6135], ["Ga", 0.4938, 0.4913, 0.6148], ["Ga", 0.6665, 0.834, 0.6152], ["Ga", 0.4984, 0.9963, 0.6126], ["Ga", 0.6602, 0.3281, 0.6157], ["Ga", 0.8357, 0.6691, 0.6191], ["Ga", 0.8318, 0.1654, 0.6129], ["N", 0.166, 0.6636, 0.6001], ["N", 0.3324, 0.9963, 0.5994], ["N", 0.1632, 0.1649, 0.5998], ["N", 0.3321, 0.4969, 0.5998], ["N", 0.4981, 0.8277, 0.6005], ["N", 0.4959, 0.3279, 0.6004], ["N", 0.6654, 0.6627, 0.6034], ["N", 0.8313, 0.9989, 0.5996], ["N", 0.666, 0.1666, 0.6], ["N", 0.8314, 0.4992, 0.6036], ["N", 0.9999, 0.8332, 0.602], ["N", 0.9976, 0.3326, 0.5997], ["Ga", 0.1666, 0.6661, 0.5577], ["Ga", 0.3331, 0.9995, 0.5573], ["Ga", 0.166, 0.1664, 0.5575], ["Ga", 0.3334, 0.4997, 0.5575], ["Ga", 0.4999, 0.8323, 0.5577], ["Ga", 0.4996, 0.3326, 0.5579], ["Ga", 0.667, 0.6661, 0.5591], ["Ga", 0.8334, 0.0, 0.5575], ["Ga", 0.6669, 0.1673, 0.5576], ["Ga", 0.833, 0.5003, 0.5592], ["Ga", 0.9996, 0.8332, 0.5587], ["Ga", 0.9998, 0.3337, 0.5574], ["N", 0.0, 0.5, 0.5438], ["N", 0.1667, 0.8333, 0.5438], ["N", 0.0, 0.0, 0.5438], ["N", 0.1667, 0.3333, 0.5438], ["N", 0.3333, 0.6667, 0.5438], ["N", 0.3333, 0.1667, 0.5438], ["N", 0.5, 0.5, 0.5438], ["N", 0.6667, 0.8333, 0.5438], ["N", 0.5, 0.0, 0.5438], ["N", 0.6667, 0.3333, 0.5438], ["N", 0.8333, 0.6667, 0.5438], ["N", 0.8333, 0.1667, 0.5438], ["Ga", 0.0, 0.5, 0.5009], ["Ga", 0.1667, 0.8333, 0.5009], ["Ga", 0.0, 0.0, 0.5009], ["Ga", 0.1667, 0.3333, 0.5009], ["Ga", 0.3333, 0.6667, 0.5009], ["Ga", 0.3333, 0.1667, 0.5009], ["Ga", 0.5, 0.5, 0.5009], ["Ga", 0.6667, 0.8333, 0.5009], ["Ga", 0.5, 0.0, 0.5009], ["Ga", 0.6667, 0.3333, 0.5009], ["Ga", 0.8333, 0.6667, 0.5009], ["Ga", 0.8333, 0.1667, 0.5009], ["N", 0.1667, 0.6667, 0.4869], ["N", 0.3333, 1.0, 0.4869], ["N", 0.1667, 0.1667, 0.4869], ["N", 0.3333, 0.5, 0.4869], ["N", 0.5, 0.8333, 0.4869], ["N", 0.5, 0.3333, 0.4869], ["N", 0.6667, 0.6667, 0.4869], ["N", 0.8333, 1.0, 0.4869], ["N", 0.6667, 0.1667, 0.4869], ["N", 0.8333, 0.5, 0.4869], ["N", 0.0, 0.8333, 0.4869], ["N", 1.0, 0.3333, 0.4869], ["Ga", 0.1667, 0.6667, 0.444], ["Ga", 0.3333, 1.0, 0.444], ["Ga", 0.1667, 0.1667, 0.444], ["Ga", 0.3333, 0.5, 0.444], ["Ga", 0.5, 0.8333, 0.444], ["Ga", 0.5, 0.3333, 0.444], ["Ga", 0.6667, 0.6667, 0.444], ["Ga", 0.8333, 1.0, 0.444], ["Ga", 0.6667, 0.1667, 0.444], ["Ga", 0.8333, 0.5, 0.444], ["Ga", 0.0, 0.8333, 0.444], ["Ga", 1.0, 0.3333, 0.444], ["N", 0.0, 0.5, 0.43], ["N", 0.1667, 0.8333, 0.43], ["N", 0.0, 0.0, 0.43], ["N", 0.1667, 0.3333, 0.43], ["N", 0.3333, 0.6667, 0.43], ["N", 0.3333, 0.1667, 0.43], ["N", 0.5, 0.5, 0.43], ["N", 0.6667, 0.8333, 0.43], ["N", 0.5, 0.0, 0.43], ["N", 0.6667, 0.3333, 0.43], ["N", 0.8333, 0.6667, 0.43], ["N", 0.8333, 0.1667, 0.43], ["Ga", 0.0, 0.5, 0.3871], ["Ga", 0.1667, 0.8333, 0.3871], ["Ga", 0.0, 0.0, 0.3871], ["Ga", 0.1667, 0.3333, 0.3871], ["Ga", 0.3333, 0.6667, 0.3871], ["Ga", 0.3333, 0.1667, 0.3871], ["Ga", 0.5, 0.5, 0.3871], ["Ga", 0.6667, 0.8333, 0.3871], ["Ga", 0.5, 0.0, 0.3871], ["Ga", 0.6667, 0.3333, 0.3871], ["Ga", 0.8333, 0.6667, 0.3871], ["Ga", 0.8333, 0.1667, 0.3871], ["N", 0.1667, 0.6667, 0.3731], ["N", 0.3333, 1.0, 0.3731], ["N", 0.1667, 0.1667, 0.3731], ["N", 0.3333, 0.5, 0.3731], ["N", 0.5, 0.8333, 0.3731], ["N", 0.5, 0.3333, 0.3731], ["N", 0.6667, 0.6667, 0.3731], ["N", 0.8333, 1.0, 0.3731], ["N", 0.6667, 0.1667, 0.3731], ["N", 0.8333, 0.5, 0.3731], ["N", 0.0, 0.8333, 0.3731], ["N", 1.0, 0.3333, 0.3731], ["H", 0.3333, 1.0, 0.3507], ["H", 0.1667, 0.1667, 0.3507], ["H", 0.3333, 0.5, 0.3507], ["H", 0.5, 0.8333, 0.3507], ["H", 0.6667, 0.6667, 0.3507], ["H", 0.6667, 0.1667, 0.3507], ["H", 0.8333, 0.5, 0.3507], ["H", 0.0, 0.8333, 0.3507], ["H", 1.0, 0.3333, 0.3507], ["Ga", 0.0025, 0.5019, 0.0023], ["Ga", 0.1691, 0.8383, 0.0004], ["Ga", 0.9958, 0.9986, 0.0006], ["Ga", 0.1686, 0.3385, 0.9996], ["Ga", 0.3361, 0.6676, 0.0016], ["Ga", 0.3354, 0.1698, 0.001], ["Ga", 0.5008, 0.5011, 0.0005], ["Ga", 0.6661, 0.8365, 0.9991], ["Ga", 0.4989, 0.9988, 0.9998], ["Ga", 0.6711, 0.3394, 0.9986], ["Ga", 0.8386, 0.6692, 0.0008], ["Ga", 0.8387, 0.1708, 0.9974], ["N", 0.1699, 0.6714, 0.0138], ["N", 0.3356, 0.0033, 0.0143], ["N", 0.1647, 0.168, 0.0129], ["N", 0.3343, 0.5007, 0.0153], ["N", 0.5019, 0.8346, 0.0149], ["N", 0.5045, 0.336, 0.014], ["N", 0.6701, 0.6707, 0.0128], ["N", 0.8319, 0.0029, 0.0138], ["N", 0.6692, 0.1691, 0.0114], ["N", 0.8355, 0.502, 0.0152], ["N", 0.0027, 0.8372, 0.0151], ["N", 0.0006, 0.3335, 0.0144], ["Ga", 0.1673, 0.6677, 0.0569], ["Ga", 0.3338, 0.0003, 0.0569], ["Ga", 0.166, 0.167, 0.0564], ["Ga", 0.3332, 0.4998, 0.0573], ["Ga", 0.5007, 0.8336, 0.0571], ["Ga", 0.5013, 0.334, 0.0567], ["Ga", 0.6672, 0.6677, 0.0562], ["Ga", 0.8327, 0.0006, 0.0565], ["Ga", 0.6676, 0.1673, 0.0556], ["Ga", 0.8331, 0.5, 0.0572], ["Ga", 0.0003, 0.8339, 0.0572], ["Ga", 0.9997, 0.3324, 0.0568], ["N", 0.0, 0.5, 0.0709], ["N", 0.1667, 0.8333, 0.0709], ["N", 0.0, 0.0, 0.0709], ["N", 0.1667, 0.3333, 0.0709], ["N", 0.3333, 0.6667, 0.0709], ["N", 0.3333, 0.1667, 0.0709], ["N", 0.5, 0.5, 0.0709], ["N", 0.6667, 0.8333, 0.0709], ["N", 0.5, 0.0, 0.0709], ["N", 0.6667, 0.3333, 0.0709], ["N", 0.8333, 0.6667, 0.0709], ["N", 0.8333, 0.1667, 0.0709], ["Ga", 0.0, 0.5, 0.1138], ["Ga", 0.1667, 0.8333, 0.1138], ["Ga", 0.0, 0.0, 0.1138], ["Ga", 0.1667, 0.3333, 0.1138], ["Ga", 0.3333, 0.6667, 0.1138], ["Ga", 0.3333, 0.1667, 0.1138], ["Ga", 0.5, 0.5, 0.1138], ["Ga", 0.6667, 0.8333, 0.1138], ["Ga", 0.5, 0.0, 0.1138], ["Ga", 0.6667, 0.3333, 0.1138], ["Ga", 0.8333, 0.6667, 0.1138], ["Ga", 0.8333, 0.1667, 0.1138], ["N", 0.1667, 0.6667, 0.1278], ["N", 0.3333, 1.0, 0.1278], ["N", 0.1667, 0.1667, 0.1278], ["N", 0.3333, 0.5, 0.1278], ["N", 0.5, 0.8333, 0.1278], ["N", 0.5, 0.3333, 0.1278], ["N", 0.6667, 0.6667, 0.1278], ["N", 0.8333, 1.0, 0.1278], ["N", 0.6667, 0.1667, 0.1278], ["N", 0.8333, 0.5, 0.1278], ["N", 0.0, 0.8333, 0.1278], ["N", 1.0, 0.3333, 0.1278], ["Ga", 0.1667, 0.6667, 0.1707], ["Ga", 0.3333, 1.0, 0.1707], ["Ga", 0.1667, 0.1667, 0.1707], ["Ga", 0.3333, 0.5, 0.1707], ["Ga", 0.5, 0.8333, 0.1707], ["Ga", 0.5, 0.3333, 0.1707], ["Ga", 0.6667, 0.6667, 0.1707], ["Ga", 0.8333, 1.0, 0.1707], ["Ga", 0.6667, 0.1667, 0.1707], ["Ga", 0.8333, 0.5, 0.1707], ["Ga", 0.0, 0.8333, 0.1707], ["Ga", 1.0, 0.3333, 0.1707], ["N", 0.0, 0.5, 0.1847], ["N", 0.1667, 0.8333, 0.1847], ["N", 0.0, 0.0, 0.1847], ["N", 0.1667, 0.3333, 0.1847], ["N", 0.3333, 0.6667, 0.1847], ["N", 0.3333, 0.1667, 0.1847], ["N", 0.5, 0.5, 0.1847], ["N", 0.6667, 0.8333, 0.1847], ["N", 0.5, 0.0, 0.1847], ["N", 0.6667, 0.3333, 0.1847], ["N", 0.8333, 0.6667, 0.1847], ["N", 0.8333, 0.1667, 0.1847], ["Ga", 0.0, 0.5, 0.2276], ["Ga", 0.1667, 0.8333, 0.2276], ["Ga", 0.0, 0.0, 0.2276], ["Ga", 0.1667, 0.3333, 0.2276], ["Ga", 0.3333, 0.6667, 0.2276], ["Ga", 0.3333, 0.1667, 0.2276], ["Ga", 0.5, 0.5, 0.2276], ["Ga", 0.6667, 0.8333, 0.2276], ["Ga", 0.5, 0.0, 0.2276], ["Ga", 0.6667, 0.3333, 0.2276], ["Ga", 0.8333, 0.6667, 0.2276], ["Ga", 0.8333, 0.1667, 0.2276], ["N", 0.1667, 0.6667, 0.2416], ["N", 0.3333, 1.0, 0.2416], ["N", 0.1667, 0.1667, 0.2416], ["N", 0.3333, 0.5, 0.2416], ["N", 0.5, 0.8333, 0.2416], ["N", 0.5, 0.3333, 0.2416], ["N", 0.6667, 0.6667, 0.2416], ["N", 0.8333, 1.0, 0.2416], ["N", 0.6667, 0.1667, 0.2416], ["N", 0.8333, 0.5, 0.2416], ["N", 0.0, 0.8333, 0.2416], ["N", 1.0, 0.3333, 0.2416], ["H", 0.3333, 1.0, 0.264], ["H", 0.1667, 0.1667, 0.264], ["H", 0.3333, 0.5, 0.264], ["H", 0.5, 0.8333, 0.264], ["H", 0.6667, 0.6667, 0.264], ["H", 0.6667, 0.1667, 0.264], ["H", 0.8333, 0.5, 0.264], ["H", 0.0, 0.8333, 0.264], ["H", 1.0, 0.3333, 0.264], ["Ti", 0.1742, 0.6727, 0.6746], ["O", 0.8303, 0.9095, 0.7691], ["O", 0.3402, 0.184, 0.9614], ["O", 0.9644, 0.0438, 0.8165], ["Ti", 0.3223, 0.483, 0.6744], ["O", 0.9227, 0.6415, 0.8516], ["O", 0.5495, 0.0917, 0.8578], ["O", 0.1761, 0.3769, 0.9599], ["O", 0.1553, 0.8571, 0.9603], ["O", 0.7099, 0.3811, 0.9589], ["O", 0.4357, 0.1165, 0.9099], ["Al", 0.1456, 0.0674, 0.6758], ["O", 0.842, 0.2491, 0.8094], ["O", 0.4784, 0.4993, 0.9611], ["Ti", 0.8221, 0.8476, 0.8073], ["O", 0.6705, 0.5955, 0.8841], ["Al", 0.6379, 0.3259, 0.7735], ["O", 0.8256, 0.8822, 0.7076], ["Ti", 0.3314, 0.6689, 0.8803], ["O", 0.3335, 0.4981, 0.865], ["O", 0.1883, 0.8111, 0.6537], ["O", 0.9837, 0.1707, 0.7], ["O", 0.5118, 0.3925, 0.7089], ["Al", 0.4135, 0.2178, 0.8265], ["O", 0.8895, 0.2506, 0.7543], ["Al", 0.9948, 0.5082, 0.8513], ["O", 0.2933, 0.1241, 0.6525], ["O", 0.2727, 0.2012, 0.8045], ["O", 0.1128, 0.1863, 0.86], ["O", 0.8794, 0.6726, 0.9614], ["Ti", 0.9091, 0.4924, 0.7265], ["O", 0.3942, 0.6748, 0.7628], ["Al", 0.8225, 0.9982, 0.9419], ["O", 0.2902, 0.3787, 0.7501], ["Ti", 0.8624, 0.5059, 0.9407], ["Ti", 0.9889, 0.3181, 0.6773], ["O", 0.1721, 0.6342, 0.8638], ["O", 0.0264, 0.6468, 0.7014], ["O", 0.0913, 0.3206, 0.7961], ["Ti", 0.9768, 0.3939, 0.7813], ["O", 0.6996, 0.8745, 0.6543], ["O", 0.0386, 0.8591, 0.8124], ["O", 0.6339, 0.7838, 0.805], ["Ti", 0.4827, 0.8289, 0.9386], ["O", 0.0702, 0.9267, 0.7013], ["O", 0.3194, 0.6315, 0.6552], ["Ti", 0.8563, 0.7275, 0.8755], ["O", 0.7703, 0.8237, 0.8521], ["O", 0.9099, 0.4118, 0.9132], ["O", 0.8408, 0.1821, 0.6539], ["Ti", 0.4471, 0.273, 0.681], ["O", 0.7884, 0.0887, 0.8522], ["Al", 0.1589, 0.3567, 0.8787], ["O", 0.0367, 0.2267, 0.9073], ["O", 0.5055, 0.8178, 0.8636], ["Ti", 0.3209, 0.1744, 0.9239], ["O", 0.0181, 0.9256, 0.8685], ["Ti", 0.4787, 0.9987, 0.8914], ["Ti", 0.8184, 0.9973, 0.6792], ["Al", 0.9534, 0.6743, 0.813], ["O", 0.1579, 0.421, 0.7043], ["O", 0.6254, 0.6621, 0.7463], ["O", 0.6985, 0.0586, 0.7009], ["O", 0.8745, 0.169, 0.9567], ["Ti", 0.0173, 0.8497, 0.9405], ["O", 0.0378, 0.3667, 0.854], ["Ti", 0.5861, 0.7838, 0.7674], ["O", 0.0346, 0.5014, 0.6557], ["O", 0.9338, 0.7711, 0.7454], ["O", 0.0927, 0.1299, 0.7504], ["O", 0.8628, 0.6958, 0.6595], ["Ti", 0.1241, 0.02, 0.8353], ["O", 0.8663, 0.3535, 0.7011], ["Ti", 0.023, 0.3565, 0.9321], ["O", 0.5776, 0.2521, 0.8093], ["Ti", 0.2713, 0.5883, 0.7336], ["O", 0.3521, 0.8181, 0.9075], ["O", 0.6213, 0.9805, 0.9086], ["O", 0.4424, 0.4413, 0.6543], ["O", 0.2506, 0.2264, 0.6959], ["O", 0.6635, 0.867, 0.9583], ["Al", 0.0246, 0.0659, 0.8915], ["O", 0.1516, 0.3418, 0.6533], ["Al", 0.4801, 0.4812, 0.7377], ["O", 0.1344, 0.0381, 0.9175], ["O", 0.8054, 0.3743, 0.8561], ["Al", 0.7529, 0.6092, 0.7574], ["O", 0.8437, 0.9567, 0.9047], ["O", 0.2817, 0.7158, 0.7087], ["O", 0.47, 0.9523, 0.9608], ["Ti", 0.9535, 0.9388, 0.7389], ["O", 0.3644, 0.3558, 0.9099], ["Ti", 0.6091, 0.1346, 0.6758], ["O", 0.6154, 0.2928, 0.6554], ["O", 0.4738, 0.1341, 0.6967], ["Al", 0.1511, 0.2616, 0.7213], ["Ti", 0.9657, 0.2037, 0.8301], ["O", 0.0803, 0.5208, 0.75], ["O", 0.6216, 0.9582, 0.7593], ["Ti", 0.7156, 0.1209, 0.7405], ["Ti", 0.3526, 0.5098, 0.9392], ["O", 0.2964, 0.0597, 0.8447], ["O", 0.7884, 0.5635, 0.7193], ["O", 0.5807, 0.4409, 0.7645], ["O", 0.474, 0.3524, 0.8529], ["O", 0.359, 0.6673, 0.9613], ["Ti", 0.9192, 0.7353, 0.6967], ["O", 0.1891, 0.4824, 0.9095], ["O", 0.9409, 0.7182, 0.9099], ["O", 0.4588, 0.653, 0.9124], ["O", 0.997, 0.4887, 0.962], ["O", 0.9919, 0.0243, 0.6549], ["Ti", 0.7024, 0.2224, 0.8376], ["Ti", 0.6954, 0.9198, 0.8718], ["O", 0.4095, 0.56, 0.7098], ["O", 0.9447, 0.9541, 0.9605], ["O", 0.0032, 0.5431, 0.811], ["O", 0.8237, 0.4522, 0.7661], ["Ti", 0.4818, 0.4726, 0.8783], ["Al", 0.1939, 0.2545, 0.7789], ["O", 0.615, 0.198, 0.7486], ["O", 0.8047, 0.6669, 0.7957], ["O", 0.5175, 0.9962, 0.6519]]}, "definitions": "The barrier for holes is the channel's valence edge less the insulator's, and that for electrons is the insulator's conduction edge less the channel's. By our own rule, the glass's valence edge passes over one filled level for every 20 anions, which in oxides usually puts it 0.2 to 0.7 eV under the highest, and with nitrogen can put it further. Its conduction edge passes over up to as many empty levels that are spread over fewer than ten atoms.", "run_times": ["r²SCAN and HSE06 on the channel's crystal (4 atoms): 11 s on 16 vCPUs (Intel Xeon).", "melt, quench and vibrations of the glass with PET-MAD, 6 runs (114 atoms): 1,011 to 3,259 s each on 4 vCPUs (AMD EPYC, Intel Xeon).", "r²SCAN relaxation of the glass in the DFT code, 6 runs (114 atoms): 155 to 1,145 s each on 16 vCPUs (AMD EPYC, Intel Xeon).", "levels of the glass in the DFT code, once with HSE06 and twice with dielectric-dependent PBE0, 6 runs (114 atoms): 428 to 789 s each on 16 vCPUs (AMD EPYC, Intel Xeon).", "melt and quench of the insulator on the channel with PET-MAD, 10 runs (291 atoms): 1,076 to 4,175 s each on 16 vCPUs (AMD EPYC, Intel Xeon).", "r²SCAN relaxation of the stack in the DFT code, 10 runs (381 atoms): 341 to 623 s each on 16 vCPUs (AMD EPYC, Intel Xeon)."]}